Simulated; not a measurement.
{"subject": "Diffusion of Ru's own atoms along the coincidence interface of Ru(0001) with N-terminated TiN(111)", "series": ["Solutes and the host's own atoms diffusing along the coincidence interface of Ru(0001) with N-terminated TiN(111), in which the moving element changes", "Diffusion of the host's own atoms along interfaces of Ru (hcp), in which the liner or cap changes"], "method": "Plane-wave PAW r²SCAN, at a cutoff of 510 eV, with no spin–orbit coupling, zero-point energy, tunnelling or entropy. The periodic cell has 187 sites and one defect, 10.8 Å from its images. Its size is fixed, as are the atoms at its second interface, 12.3 Å away through the Ru and 8.9 Å on the other side. The perfect crystal's cell has 96 sites, and meshes that are about as dense. A learned potential proposed the defect's forms and the hops between them, some of several atoms at once, from 4.5 Å into the Ru, where heights are negative, to 1.0 Å beyond the interface. An optimiser of ours then relaxed on r²SCAN's forces the forms that might be lowest, and the forms and saddles of the lowest routes, aiming at 0.03 eV/Å, on 4 k-points and with a Gaussian smearing of 0.25 eV. Those runs had no spin. Hops in which atoms pass from site to site in a ring round the cell were left out. Each relaxed hop was traced from end to end, in steps that move no atom by more than about 1 Å, so a short one may have no points but its ends and its top. No frequencies were calculated. Each energy is a single point on 27 k-points, with a search for lower electronic states, extrapolated from a smearing of 0.15 eV. There the program solves a few k-points and interpolates to the rest, and the search's trials take a coarser mesh. The other methods are such single points on r²SCAN's deciding structures, on 27 k-points, scaled to their own volume of Ru: PBEsol (480 eV, lengths × 0.9954) and RPBE (480 eV, lengths × 1.0116). Lengths, charges and moments are r²SCAN's. A route is a chain of hops that carries the defect on without end, at least partly along the named direction, and its migration barrier is its highest point over that defect's lowest form. An activation energy adds the cost of forming that defect, with the host's atoms taken from or given to the perfect crystal.", "known_errors": "In random cases without a gap, a second search, twice as hard and on another potential, changed the easiest direction's value by 0.03 eV on average (2% of the mean value), and by over 0.1 eV in 4 of 32, and the other direction's by 0.02 eV on average (1% of the mean value), and by over 0.1 eV in 3 of 32. In tests, mostly of metals' grain boundaries, a new search in a cell of about twice the area changed the easiest direction's value by 0.15 eV on average (8% of the mean value), and by over 0.1 eV in 7 of 12, and the other direction's by 0.13 eV on average (6% of the mean value), and by over 0.1 eV in 3 of 11. One ordered boundary or interface at 0 K isn't a real one, which is more disordered and has many routes.", "lab_check": "This sort missed its lab check, of activation energies along wires' interfaces. Differences between liners or caps were off by 0.39 eV, or 128% of their measured size. Real liners and caps are often amorphous, and ours are crystals.", "clean_interface": {"method": "r²SCAN", "surface_cells_of_wire_and_partner": [16, 13], "angle_between_their_shortest_lattice_vectors_deg": 13.9, "wire_strain_percent": 0, "partner_principal_strains_percent": [0.3, 0.3], "wire_thickness_A": 12.3, "partner_thickness_A": 8.9, "wire_atoms_in_a_full_layer": 16, "wire_atoms_added_at_the_interface": 0, "wires_outer_layers": [{"atoms": 16, "spacing_from_the_partners_first_layer_A": 1.81}], "pairs_across_the_interface": {"Ru-N": {"shortest_A": 2.0, "within_2.6_A": {"pairs_per_nm2": 23.7, "mean_A": 2.21}}, "Ru-Ti": {"shortest_A": 2.84, "within_3.67_A": {"pairs_per_nm2": 36.5, "mean_A": 3.27}}}, "work_of_separation_J_m2": 2.63, "work_of_parting_one_layer_within_the_wire_J_m2": 5.77, "found_by": "learned potentials' searches over translations and the number of the wire's atoms, with the lowest forms relaxed in r²SCAN. The orientation and termination were chosen, and the interface was kept sharp."}, "in_the_perfect_crystal": [{"defect": "the Ru vacancy", "searched": {"PET-MAD": {"starts": 5, "forms": 1, "paths": 2}, "r²SCAN": {"forms": 1, "paths": 1}}, "forms": [{"form": "A", "emptiest_Ru_site_before_it_was_emptied": {"neighbours_A": {"Ru": [2.64, 2.64, 2.64, 2.64, 2.64, 2.64, 2.7, 2.7, 2.7, 2.7, 2.7, 2.7]}, "next_atom_beyond_those_A": 3.78, "Voronoi_volume_A3": 13.5}, "nearest_atom_to_that_site_now_A": 2.61, "over_the_lowest_form_eV": {"r²SCAN": 0.0}}], "formation_energy_eV": {"r²SCAN": 2.89, "PBEsol": 3.11, "RPBE": 2.72}, "main_hops": [{"hop": 1, "between_forms": ["A", "A"], "atoms_that_move_A": [["Ru", 2.68]], "Ru_at_the_top": {"neighbours_A": {"Ru": [2.39, 2.44, 2.44, 2.55, 2.8, 2.81, 2.81, 2.81]}, "next_atom_beyond_those_A": 3.48, "Voronoi_volume_A3": 16.7, "Bader_charge_e": 0.09}, "top_over_its_two_ends_eV": {"r²SCAN": [2.38, 2.38]}, "top_over_the_lowest_form_eV": {"r²SCAN": 2.38}}], "lowest_route_in_any_direction": {"hops_in_a_repeat": 1, "repeat_A": 2.7, "highest_hop": 1, "migration_barrier_eV": {"r²SCAN": 2.38, "PBEsol": 2.45, "RPBE": 2.19}}}, {"defect": "the Ru interstitial", "searched": {"PET-MAD": {"starts": 44, "forms": 4, "paths": 698}, "r²SCAN": {"forms": 3, "paths": 11, "further_tops_looked_at": 11}}, "forms": [{"form": "A", "Ru_atom_farthest_off_a_site": {"neighbours_A": {"Ru": [2.11, 2.21, 2.33, 2.38, 2.56, 2.64, 2.7, 2.8]}, "next_atom_beyond_those_A": 3.2, "Voronoi_volume_A3": 12.1, "from_the_nearest_Ru_site_A": 1.08, "Bader_charge_e": -0.03}, "host_atoms_well_off_their_sites": 2, "over_the_lowest_form_eV": {"r²SCAN": 0.0}}, {"form": "C", "Ru_atom_farthest_off_a_site": {"neighbours_A": {"Ru": [2.13, 2.13, 2.13]}, "next_atom_beyond_those_A": 2.67, "Voronoi_volume_A3": 11.5, "from_the_nearest_Ru_site_A": 1.56, "Bader_charge_e": 0.01}, "host_atoms_well_off_their_sites": 1, "over_the_lowest_form_eV": {"r²SCAN": 0.62}}], "formation_energy_eV": {"r²SCAN": 8.69, "PBEsol": 9.16, "RPBE": 8.12}, "main_hops": [{"hop": 1, "between_forms": ["A", "A"], "atoms_that_move_A": [["Ru", 0.69]], "Ru_at_the_top": {"neighbours_A": {"Ru": [2.11, 2.21, 2.33, 2.38, 2.56, 2.64, 2.7, 2.8]}, "next_atom_beyond_those_A": 3.2, "Voronoi_volume_A3": 12.1, "Bader_charge_e": -0.03}, "top": "Its higher end, as no barrier was found between the two.", "top_over_its_two_ends_eV": {"r²SCAN": [0.0, 0.0]}, "top_over_the_lowest_form_eV": {"r²SCAN": 0.0}}], "lowest_route_in_any_direction": {"hops_in_a_repeat": 6, "repeat_A": 12.79, "highest_hop": 1, "migration_barrier_eV": {"r²SCAN": 0.0, "PBEsol": 0.0, "RPBE": 0.0}}}], "at_the_interface": [{"defect": "the Ru vacancy", "searched": {"PET-MAD": {"starts": 44, "forms": 14, "paths": 69}, "r²SCAN": {"forms": 8, "paths": 4, "further_tops_looked_at": 2}}, "forms": [{"form": "A", "emptiest_Ru_site_before_it_was_emptied": {"height_A": -0.82, "neighbours_A": {"N": [2.2, 2.25]}, "next_atom_beyond_those_A": 2.6, "Voronoi_volume_A3": 12.6}, "nearest_atom_to_that_site_now_A": 2.28, "over_the_lowest_form_eV": {"r²SCAN": 0.0}}, {"form": "B", "emptiest_Ru_site_before_it_was_emptied": {"height_A": -0.88, "neighbours_A": {"N": [2.43, 2.43, 2.43], "Ru": [2.6, 2.6, 2.6, 2.66, 2.66, 2.66, 2.74, 2.74, 2.74], "Ti": [2.84]}, "next_atom_beyond_those_A": 3.78, "Voronoi_volume_A3": 12.4}, "nearest_atom_to_that_site_now_A": 2.44, "over_the_lowest_form_eV": {"r²SCAN": 0.21}}, {"form": "C", "emptiest_Ru_site_before_it_was_emptied": {"height_A": -0.93, "neighbours_A": {"N": [2.1]}, "next_atom_beyond_those_A": 2.55, "Voronoi_volume_A3": 12.7}, "nearest_atom_to_that_site_now_A": 2.1, "over_the_lowest_form_eV": {"r²SCAN": 0.41}}, {"form": "D", "emptiest_Ru_site_before_it_was_emptied": {"height_A": -0.91, "neighbours_A": {"N": [2.09]}, "next_atom_beyond_those_A": 2.56, "Voronoi_volume_A3": 12.6}, "nearest_atom_to_that_site_now_A": 2.1, "over_the_lowest_form_eV": {"r²SCAN": 0.44}}, {"form": "E", "emptiest_Ru_site_before_it_was_emptied": {"height_A": -0.93, "neighbours_A": {"N": [2.03]}, "next_atom_beyond_those_A": 2.54, "Voronoi_volume_A3": 12.9}, "nearest_atom_to_that_site_now_A": 1.97, "over_the_lowest_form_eV": {"r²SCAN": 0.51}}, {"form": "F", "emptiest_Ru_site_before_it_was_emptied": {"height_A": -0.95, "neighbours_A": {"N": [2.0]}, "next_atom_beyond_those_A": 2.55, "Voronoi_volume_A3": 12.8}, "nearest_atom_to_that_site_now_A": 1.99, "over_the_lowest_form_eV": {"r²SCAN": 1.23}}, {"form": "G", "emptiest_Ru_site_before_it_was_emptied": {"height_A": -0.95, "neighbours_A": {"N": [2.0]}, "next_atom_beyond_those_A": 2.55, "Voronoi_volume_A3": 12.8}, "nearest_atom_to_that_site_now_A": 1.88, "over_the_lowest_form_eV": {"r²SCAN": 1.34}}, {"form": "H", "emptiest_Ru_site_before_it_was_emptied": {"height_A": -2.98, "neighbours_A": {"Ru": [2.54, 2.62, 2.63, 2.64, 2.65, 2.67, 2.68, 2.68, 2.7, 2.71, 2.72, 2.73]}, "next_atom_beyond_those_A": 3.73, "Voronoi_volume_A3": 13.3}, "nearest_atom_to_that_site_now_A": 2.28, "over_the_lowest_form_eV": {"r²SCAN": 2.15}}], "formation_energy_eV": {"r²SCAN": 0.77, "PBEsol": 1.05, "RPBE": 0.64}, "main_hops": [{"hop": 1, "between_forms": ["A", "E"], "atoms_that_move_A": [["Ru", 2.74]], "Ru_at_the_top": {"height_A": -0.7, "neighbours_A": {"N": [2.09, 2.23]}, "next_atom_beyond_those_A": 2.45, "Voronoi_volume_A3": 14.4, "Bader_charge_e": 0.52, "moment_muB": 0.83}, "top_over_its_two_ends_eV": {"r²SCAN": [1.99, 1.48]}, "top_over_the_lowest_form_eV": {"r²SCAN": 1.99}}, {"hop": 2, "between_forms": ["E", "C"], "atoms_that_move_A": [["Ru", 2.45]], "Ru_at_the_top": {"height_A": -0.88, "neighbours_A": {"N": [1.93]}, "next_atom_beyond_those_A": 2.37, "Voronoi_volume_A3": 15.6, "Bader_charge_e": 0.4, "moment_muB": 0.99}, "top_over_its_two_ends_eV": {"r²SCAN": [1.54, 1.64]}, "top_over_the_lowest_form_eV": {"r²SCAN": 2.05}}, {"hop": 3, "between_forms": ["A", "E"], "atoms_that_move_A": [["Ru", 2.74]], "Ru_at_the_top": {"height_A": -0.87, "neighbours_A": {"N": [2.02, 2.49], "Ru": [2.41, 2.49, 2.62, 2.65, 2.77]}, "next_atom_beyond_those_A": 2.87, "Voronoi_volume_A3": 15.0, "Bader_charge_e": 0.45, "moment_muB": 1.2}, "top_over_its_two_ends_eV": {"r²SCAN": [2.06, 1.55]}, "top_over_the_lowest_form_eV": {"r²SCAN": 2.06}}, {"hop": 4, "between_forms": ["B", "C"], "atoms_that_move_A": [["Ru", 2.54]], "Ru_at_the_top": {"height_A": -0.93, "neighbours_A": {"N": [1.96]}, "next_atom_beyond_those_A": 2.39, "Voronoi_volume_A3": 15.8, "Bader_charge_e": 0.38, "moment_muB": 1.06}, "top_over_its_two_ends_eV": {"r²SCAN": [1.93, 1.73]}, "top_over_the_lowest_form_eV": {"r²SCAN": 2.14}}], "lowest_route_along_[2-1-10]": {"hops_in_a_repeat": 6, "repeat_A": {"[2-1-10]": 10.82, "[01-10]": 0.0}, "highest_hop": 4, "migration_barrier_eV": {"r²SCAN": 2.14, "PBEsol": 2.47, "RPBE": 2.01}}, "lowest_route_along_[01-10]": {"hops_in_a_repeat": 6, "repeat_A": {"[2-1-10]": 5.41, "[01-10]": 9.37}, "highest_hop": 4, "migration_barrier_eV": {"r²SCAN": 2.14, "PBEsol": 2.47, "RPBE": 2.01}}}, {"defect": "the Ru interstitial", "searched": {"PET-MAD": {"starts": 204, "forms": 22, "paths": 1241}, "r²SCAN": {"forms": 11, "paths": 12, "further_tops_looked_at": 11}}, "forms": [{"form": "A", "Ru_atom_farthest_off_a_site": {"height_A": 0.43, "neighbours_A": {"N": [1.9, 1.95, 1.96]}, "next_atom_beyond_those_A": 2.24, "Voronoi_volume_A3": 9.3, "from_the_nearest_Ru_site_A": 1.73, "Bader_charge_e": 0.47}, "host_atoms_well_off_their_sites": 1, "over_the_lowest_form_eV": {"r²SCAN": 0.0}}, {"form": "B", "Ru_atom_farthest_off_a_site": {"height_A": 0.43, "neighbours_A": {"N": [1.9, 1.95, 1.96]}, "next_atom_beyond_those_A": 2.24, "Voronoi_volume_A3": 9.3, "from_the_nearest_Ru_site_A": 1.73, "Bader_charge_e": 0.47}, "host_atoms_well_off_their_sites": 1, "over_the_lowest_form_eV": {"r²SCAN": 0.0}}, {"form": "C", "Ru_atom_farthest_off_a_site": {"height_A": 0.43, "neighbours_A": {"N": [1.9, 1.95, 1.96]}, "next_atom_beyond_those_A": 2.24, "Voronoi_volume_A3": 9.3, "from_the_nearest_Ru_site_A": 1.73, "Bader_charge_e": 0.47}, "host_atoms_well_off_their_sites": 1, "over_the_lowest_form_eV": {"r²SCAN": 0.0}}, {"form": "D", "Ru_atom_farthest_off_a_site": {"height_A": 0.32, "neighbours_A": {"N": [1.92, 1.94, 2.04], "Ru": [2.23]}, "next_atom_beyond_those_A": 2.46, "Voronoi_volume_A3": 9.9, "from_the_nearest_Ru_site_A": 1.29, "Bader_charge_e": 0.45}, "host_atoms_well_off_their_sites": 2, "over_the_lowest_form_eV": {"r²SCAN": 0.03}}, {"form": "E", "Ru_atom_farthest_off_a_site": {"height_A": 0.51, "neighbours_A": {"N": [1.93, 1.94, 1.98]}, "next_atom_beyond_those_A": 2.33, "Voronoi_volume_A3": 9.1, "from_the_nearest_Ru_site_A": 1.95, "Bader_charge_e": 0.42}, "host_atoms_well_off_their_sites": 1, "over_the_lowest_form_eV": {"r²SCAN": 0.14}}, {"form": "F", "Ru_atom_farthest_off_a_site": {"height_A": 0.29, "neighbours_A": {"N": [1.9, 1.95, 2.06], "Ru": [2.27]}, "next_atom_beyond_those_A": 2.43, "Voronoi_volume_A3": 10.0, "from_the_nearest_Ru_site_A": 1.44, "Bader_charge_e": 0.45}, "host_atoms_well_off_their_sites": 2, "over_the_lowest_form_eV": {"r²SCAN": 0.52}}, {"form": "G", "Ru_atom_farthest_off_a_site": {"height_A": 0.44, "neighbours_A": {"N": [1.89, 1.91, 2.02]}, "next_atom_beyond_those_A": 2.24, "Voronoi_volume_A3": 9.4, "from_the_nearest_Ru_site_A": 1.81, "Bader_charge_e": 0.48}, "host_atoms_well_off_their_sites": 1, "over_the_lowest_form_eV": {"r²SCAN": 0.52}}, {"form": "H", "Ru_atom_farthest_off_a_site": {"height_A": -1.08, "neighbours_A": {"Ru": [2.23, 2.23, 2.29, 2.45, 2.57, 2.69], "N": [2.26]}, "next_atom_beyond_those_A": 2.86, "Voronoi_volume_A3": 12.1, "from_the_nearest_Ru_site_A": 1.33, "Bader_charge_e": 0.19}, "host_atoms_well_off_their_sites": 2, "over_the_lowest_form_eV": {"r²SCAN": 1.03}}, {"form": "I", "Ru_atom_farthest_off_a_site": {"height_A": -1.07, "neighbours_A": {"N": [2.11], "Ru": [2.25, 2.34, 2.39, 2.47, 2.59]}, "next_atom_beyond_those_A": 2.73, "Voronoi_volume_A3": 12.6, "from_the_nearest_Ru_site_A": 1.22, "Bader_charge_e": 0.16}, "host_atoms_well_off_their_sites": 4, "over_the_lowest_form_eV": {"r²SCAN": 1.32}}], "formation_energy_eV": {"r²SCAN": 4.85, "PBEsol": 4.7, "RPBE": 4.42}, "main_hops": [{"hop": 1, "between_forms": ["D", "D"], "atoms_that_move_A": [["Ru", 2.36], ["Ru", 1.34], ["Ru", 1.18]], "Ru_at_the_top": {"height_A": -1.42, "neighbours_A": {"Ru": [2.19, 2.27, 2.42, 2.44], "N": [2.38]}, "next_atom_beyond_those_A": 2.71, "Voronoi_volume_A3": 13.0, "Bader_charge_e": 0.04}, "top_over_its_two_ends_eV": {"r²SCAN": [1.0, 1.0]}, "top_over_the_lowest_form_eV": {"r²SCAN": 1.02}}, {"hop": 2, "between_forms": ["I", "D"], "atoms_that_move_A": [["Ru", 1.16], ["Ru", 1.04], ["Ru", 0.9]], "Ru_at_the_top": {"height_A": -1.07, "neighbours_A": {"N": [2.11], "Ru": [2.25, 2.34, 2.39, 2.47, 2.59]}, "next_atom_beyond_those_A": 2.73, "Voronoi_volume_A3": 12.6, "Bader_charge_e": 0.16}, "top": "Its higher end, as no barrier was found between the two.", "top_over_its_two_ends_eV": {"r²SCAN": [0.0, 1.29]}, "top_over_the_lowest_form_eV": {"r²SCAN": 1.32}}, {"hop": 3, "between_forms": ["I", "B"], "atoms_that_move_A": [["Ru", 1.85], ["Ru", 1.57], ["Ru", 1.16], ["Ru", 1.05], ["Ru", 0.95]], "Ru_at_the_top": {"height_A": -0.99, "neighbours_A": {"N": [2.1], "Ru": [2.26, 2.28, 2.31, 2.47, 2.65, 2.71]}, "next_atom_beyond_those_A": 2.85, "Voronoi_volume_A3": 12.1, "Bader_charge_e": 0.21}, "top_over_its_two_ends_eV": {"r²SCAN": [0.04, 1.36]}, "top_over_the_lowest_form_eV": {"r²SCAN": 1.36}}, {"hop": 4, "between_forms": ["A", "B"], "atoms_that_move_A": [["Ru", 2.7], ["Ru", 2.48], ["Ru", 1.79]], "Ru_at_the_top": {"height_A": -0.16, "neighbours_A": {"N": [1.92, 2.04], "Ru": [2.21, 2.26, 2.38]}, "next_atom_beyond_those_A": 2.49, "Voronoi_volume_A3": 10.7, "Bader_charge_e": 0.49}, "top_over_its_two_ends_eV": {"r²SCAN": [1.47, 1.47]}, "top_over_the_lowest_form_eV": {"r²SCAN": 1.47}}], "lowest_route_along_[2-1-10]": {"hops_in_a_repeat": 7, "repeat_A": {"[2-1-10]": 5.41, "[01-10]": 9.37}, "highest_hop": 4, "migration_barrier_eV": {"r²SCAN": 1.47, "PBEsol": 1.87, "RPBE": 1.4}}, "lowest_route_along_[01-10]": {"hops_in_a_repeat": 7, "repeat_A": {"[2-1-10]": 5.41, "[01-10]": 9.37}, "highest_hop": 4, "migration_barrier_eV": {"r²SCAN": 1.47, "PBEsol": 1.87, "RPBE": 1.4}}}], "result": {"in the perfect crystal": {"carried_in_r²SCAN_by": "the Ru vacancy", "activation_energy_eV": {"r²SCAN": 5.27, "PBEsol": 5.57, "RPBE": 4.91}}, "along [2-1-10]": {"carried_in_r²SCAN_by": "the Ru vacancy", "activation_energy_eV": {"r²SCAN": 2.91, "PBEsol": 3.53, "RPBE": 2.66}}, "along [01-10]": {"carried_in_r²SCAN_by": "the Ru vacancy", "activation_energy_eV": {"r²SCAN": 2.91, "PBEsol": 3.53, "RPBE": 2.66}}, "easiest_direction_less_the_perfect_crystal_eV": {"r²SCAN": -2.36, "PBEsol": -2.04, "RPBE": -2.25}, "agreement": "The methods agree on the sign. In r²SCAN, PBEsol and RPBE the activation energy is lower along the interface. They span 0.32 eV, or 14% of the largest.", "log10_rates": {"about": "The common logarithm of (kT/h) exp(−E/kT), per second, with that activation energy as E. The prefactor is assumed, and entropies and correlation are left out, so it may be off by a few powers of ten.", "at_100_C": {"easiest direction": {"r²SCAN": -26.4, "PBEsol": -34.8, "RPBE": -23.0, "spread": 11.8}, "perfect crystal": {"r²SCAN": -58.3, "PBEsol": -62.3, "RPBE": -53.4, "spread": 8.9}}, "at_400_C": {"easiest direction": {"r²SCAN": -8.6, "PBEsol": -13.3, "RPBE": -6.8, "spread": 6.5}, "perfect crystal": {"r²SCAN": -26.3, "PBEsol": -28.6, "RPBE": -23.6, "spread": 5.0}}}}, "structures": {"of": "the Ru vacancy, at the interface, relaxed in r²SCAN", "cell_A": [[10.8172, 0.0, 0.0], [-5.4086, 9.368, 0.0], [0.0, 0.0, 21.232]], "interface_at_z_A": 10.62, "symbols": "Ti Ti Ti Ti Ti Ti Ti Ti Ti Ti Ti Ti Ti N N N N N N N N N N N N N Ru Ru Ru Ru Ru Ru Ru Ru Ru Ru Ru Ru Ru Ru Ru Ru N N N N N N N N N N N N N Ti Ti Ti Ti Ti Ti Ti Ti Ti Ti Ti Ti Ti N N N N N N N N N N N N N Ti Ti Ti Ti Ti Ti Ti Ti Ti Ti Ti Ti Ti N N N N N N N N N N N N N Ru Ru Ru Ru Ru Ru Ru Ru Ru Ru Ru Ru Ru Ru Ru Ru Ru Ru Ru Ru Ru Ru Ru Ru Ru Ru Ru Ru Ru Ru Ru Ru Ru Ru Ru Ru Ru Ru Ru Ru Ru Ru Ru Ru Ru Ru Ru Ru Ru Ru Ru Ru Ru Ru Ru Ru Ru Ru Ru Ru Ru Ru Ru Ru Ru Ru Ru Ru Ru Ru Ru Ru Ru Ru Ru Ru Ru Ru Ru", "lowest_form_A": [[7.05, 2.64, 17.57], [9.14, 0.45, 17.53], [-0.86, 3.33, 17.61], [5.87, 7.68, 17.61], [1.25, 1.21, 17.66], [2.05, 4.12, 17.53], [-2.89, 5.52, 17.57], [-2.04, 8.42, 17.53], [4.15, 1.97, 17.61], [5.0, 4.84, 17.57], [-0.01, 6.27, 17.53], [0.85, 9.13, 17.53], [2.9, 6.96, 17.53], [8.69, 2.13, 18.5], [5.36, 9.35, 18.65], [0.83, 2.95, 18.65], [-3.27, 7.19, 18.5], [2.96, 0.7, 18.65], [3.74, 3.67, 18.5], [-1.24, 5.04, 18.5], [-0.4, 7.94, 18.65], [5.81, 1.44, 18.5], [6.66, 4.33, 18.43], [1.65, 5.78, 18.65], [2.5, 8.64, 18.65], [4.58, 6.51, 18.5], [-4.25, 8.99, 20.37], [-0.08, 2.08, 20.37], [-1.44, 4.42, 20.41], [-2.9, 6.71, 20.42], [-1.46, 8.97, 20.31], [2.67, 1.92, 20.37], [1.29, 4.35, 20.31], [-0.12, 6.71, 20.39], [1.29, 9.0, 20.39], [5.38, 1.93, 20.41], [3.97, 4.24, 20.42], [2.57, 6.64, 20.39], [3.92, 9.04, 20.31], [8.09, 2.05, 20.42], [6.66, 4.33, 20.43], [5.22, 6.63, 20.41], [-3.4, 7.25, 11.6], [-1.27, 5.08, 11.47], [-0.44, 7.92, 11.51], [0.82, 2.91, 11.62], [1.59, 5.78, 11.44], [2.43, 8.63, 11.48], [2.87, 0.7, 11.64], [3.68, 3.61, 11.55], [4.5, 6.49, 11.5], [10.75, 0.03, 11.63], [5.76, 1.42, 11.48], [6.64, 4.4, 11.34], [8.68, 2.13, 11.48], [6.15, 6.03, 12.49], [8.25, 3.86, 12.43], [-1.72, 6.75, 12.53], [-0.46, 1.73, 12.5], [0.37, 4.6, 12.57], [1.21, 7.45, 12.58], [-3.82, 8.91, 12.52], [2.47, 2.39, 12.51], [3.26, 5.28, 12.56], [4.09, 8.18, 12.54], [4.56, 0.22, 12.54], [5.4, 3.1, 12.4], [7.45, 0.98, 12.52], [-2.94, 5.52, 13.81], [-0.88, 3.37, 13.83], [-0.04, 6.25, 13.83], [1.22, 1.21, 13.89], [2.04, 4.09, 13.85], [2.88, 6.98, 13.83], [-2.11, 8.42, 13.87], [4.14, 1.94, 13.84], [4.97, 4.82, 13.8], [5.79, 7.7, 13.86], [0.8, 9.14, 13.83], [7.04, 2.66, 13.79], [9.11, 0.49, 13.84], [6.63, 4.33, 14.99], [8.72, 2.17, 15.03], [-1.25, 5.04, 15.04], [5.38, 9.38, 15.07], [0.81, 2.89, 15.07], [1.64, 5.79, 15.05], [-3.35, 7.21, 15.05], [2.89, 0.73, 15.08], [3.72, 3.62, 15.03], [4.53, 6.52, 15.04], [-0.42, 7.91, 15.04], [5.79, 1.44, 15.03], [2.45, 8.65, 15.04], [8.3, 3.85, 16.2], [-0.42, 1.69, 16.28], [0.4, 4.57, 16.26], [-3.77, 8.91, 16.28], [2.48, 2.4, 16.28], [3.31, 5.29, 16.24], [-1.68, 6.74, 16.24], [4.56, 0.25, 16.25], [5.39, 3.13, 16.21], [6.22, 6.02, 16.21], [1.23, 7.46, 16.26], [7.48, 0.97, 16.23], [4.14, 8.18, 16.26], [-0.09, 0.44, 1.21], [-1.42, 2.78, 1.24], [-2.8, 5.11, 1.25], [-4.16, 7.46, 1.24], [2.61, 0.42, 1.21], [1.27, 2.77, 1.21], [-0.08, 5.11, 1.23], [-1.45, 7.45, 1.22], [5.31, 0.41, 1.22], [3.96, 2.75, 1.24], [2.62, 5.11, 1.22], [1.26, 7.45, 1.21], [8.03, 0.43, 1.21], [6.68, 2.77, 1.26], [5.32, 5.1, 1.25], [3.96, 7.47, 1.23], [3.98, 9.01, 3.34], [8.04, 1.99, 3.36], [6.69, 4.33, 3.37], [5.33, 6.66, 3.36], [-4.14, 9.01, 3.36], [-0.07, 1.99, 3.36], [-1.43, 4.34, 3.38], [-2.78, 6.67, 3.36], [-1.43, 9.0, 3.34], [2.63, 1.98, 3.36], [1.28, 4.33, 3.35], [-0.08, 6.67, 3.35], [1.28, 9.01, 3.36], [5.34, 1.98, 3.36], [3.99, 4.32, 3.38], [2.63, 6.67, 3.35], [8.06, 0.42, 5.52], [6.7, 2.77, 5.52], [5.37, 5.11, 5.53], [4.0, 7.45, 5.52], [-0.05, 0.42, 5.5], [-1.41, 2.76, 5.51], [-2.76, 5.1, 5.52], [-4.1, 7.45, 5.5], [2.65, 0.43, 5.5], [1.29, 2.77, 5.5], [-0.06, 5.11, 5.54], [-1.4, 7.45, 5.52], [5.35, 0.43, 5.52], [4.0, 2.77, 5.51], [2.65, 5.11, 5.53], [1.3, 7.45, 5.52], [4.02, 9.01, 7.62], [8.05, 2.01, 7.64], [6.72, 4.29, 7.68], [5.38, 6.66, 7.65], [-4.09, 9.01, 7.61], [-0.04, 1.98, 7.61], [-1.41, 4.33, 7.68], [-2.74, 6.65, 7.64], [-1.4, 9.01, 7.61], [2.66, 1.99, 7.61], [1.31, 4.33, 7.63], [-0.02, 6.67, 7.66], [1.32, 9.02, 7.68], [5.4, 2.0, 7.65], [4.04, 4.32, 7.66], [2.66, 6.67, 7.66], [8.11, 0.34, 9.73], [5.4, 5.16, 9.8], [4.07, 7.41, 9.69], [-0.02, 0.37, 9.66], [-1.41, 2.68, 9.69], [-2.67, 5.1, 9.81], [-3.98, 7.46, 9.68], [2.7, 0.48, 9.66], [1.25, 2.76, 9.65], [-0.04, 5.1, 9.75], [-1.31, 7.51, 9.69], [5.38, 0.5, 9.72], [3.95, 2.83, 9.72], [2.65, 5.13, 9.7], [1.34, 7.46, 9.74]], "top_of_the_easiest_route_A": [[7.05, 2.64, 17.57], [9.14, 0.45, 17.53], [-0.86, 3.33, 17.61], [5.87, 7.68, 17.61], [1.25, 1.21, 17.66], [2.05, 4.12, 17.53], [-2.89, 5.52, 17.57], [-2.04, 8.42, 17.53], [4.15, 1.97, 17.61], [5.0, 4.84, 17.57], [-0.01, 6.27, 17.53], [0.85, 9.13, 17.53], [2.9, 6.96, 17.53], [8.69, 2.13, 18.5], [5.36, 9.35, 18.65], [0.83, 2.95, 18.65], [-3.27, 7.19, 18.5], [2.96, 0.7, 18.65], [3.74, 3.67, 18.5], [-1.24, 5.04, 18.5], [-0.4, 7.94, 18.65], [5.81, 1.44, 18.5], [6.66, 4.33, 18.43], [1.65, 5.78, 18.65], [2.5, 8.64, 18.65], [4.58, 6.51, 18.5], [-4.25, 8.99, 20.37], [-0.08, 2.08, 20.37], [-1.44, 4.42, 20.41], [-2.9, 6.71, 20.42], [-1.46, 8.97, 20.31], [2.67, 1.92, 20.37], [1.29, 4.35, 20.31], [-0.12, 6.71, 20.39], [1.29, 9.0, 20.39], [5.38, 1.93, 20.41], [3.97, 4.24, 20.42], [2.57, 6.64, 20.39], [3.92, 9.04, 20.31], [8.09, 2.05, 20.42], [6.66, 4.33, 20.43], [5.22, 6.63, 20.41], [-3.38, 7.25, 11.6], [-1.25, 5.09, 11.47], [-0.44, 7.94, 11.49], [0.85, 2.9, 11.63], [1.64, 5.75, 11.49], [2.46, 8.69, 11.62], [2.89, 0.7, 11.63], [3.71, 3.59, 11.59], [4.52, 6.49, 11.53], [10.76, 0.03, 11.64], [5.83, 1.44, 11.47], [6.65, 4.34, 11.36], [8.74, 2.18, 11.55], [6.18, 6.02, 12.49], [8.33, 3.89, 12.5], [-1.7, 6.76, 12.53], [-0.43, 1.72, 12.5], [0.41, 4.59, 12.56], [1.21, 7.43, 12.49], [-3.8, 8.91, 12.53], [2.49, 2.38, 12.52], [3.28, 5.27, 12.56], [4.11, 8.18, 12.56], [4.57, 0.23, 12.54], [5.39, 3.11, 12.49], [7.49, 1.0, 12.52], [-2.92, 5.53, 13.81], [-0.85, 3.38, 13.84], [-0.01, 6.26, 13.82], [1.23, 1.21, 13.9], [2.06, 4.09, 13.86], [2.89, 6.97, 13.84], [-2.09, 8.43, 13.86], [4.16, 1.94, 13.85], [4.99, 4.82, 13.82], [5.81, 7.69, 13.86], [0.81, 9.14, 13.83], [7.06, 2.66, 13.81], [9.14, 0.49, 13.87], [6.65, 4.34, 15.0], [8.72, 2.17, 15.04], [-1.24, 5.06, 15.04], [5.4, 9.38, 15.08], [0.82, 2.89, 15.08], [1.66, 5.8, 15.04], [-3.33, 7.21, 15.04], [2.91, 0.73, 15.08], [3.73, 3.62, 15.05], [4.56, 6.51, 15.05], [-0.41, 7.92, 15.04], [5.81, 1.44, 15.04], [2.45, 8.65, 15.04], [8.32, 3.85, 16.22], [-0.41, 1.69, 16.29], [0.41, 4.58, 16.26], [-3.76, 8.91, 16.29], [2.48, 2.4, 16.29], [3.32, 5.29, 16.24], [-1.67, 6.74, 16.24], [4.57, 0.25, 16.25], [5.4, 3.13, 16.22], [6.23, 6.02, 16.22], [1.24, 7.46, 16.26], [7.48, 0.97, 16.24], [4.15, 8.18, 16.26], [-0.1, 0.44, 1.21], [-1.43, 2.78, 1.24], [-2.81, 5.11, 1.25], [-4.17, 7.46, 1.24], [2.6, 0.42, 1.21], [1.26, 2.77, 1.21], [-0.08, 5.1, 1.22], [-1.46, 7.45, 1.21], [5.3, 0.42, 1.22], [3.95, 2.75, 1.24], [2.6, 5.11, 1.21], [1.26, 7.45, 1.22], [8.02, 0.43, 1.22], [6.67, 2.77, 1.25], [5.31, 5.1, 1.25], [3.95, 7.47, 1.22], [3.96, 9.01, 3.36], [8.03, 1.99, 3.35], [6.67, 4.32, 3.36], [5.31, 6.66, 3.35], [-4.16, 9.01, 3.36], [-0.09, 1.99, 3.37], [-1.44, 4.33, 3.36], [-2.8, 6.67, 3.34], [-1.45, 9.0, 3.34], [2.61, 1.98, 3.36], [1.26, 4.33, 3.35], [-0.09, 6.67, 3.33], [1.26, 9.01, 3.34], [5.32, 1.99, 3.35], [3.96, 4.32, 3.35], [2.62, 6.67, 3.36], [8.02, 0.42, 5.52], [6.68, 2.76, 5.51], [5.33, 5.1, 5.5], [3.98, 7.45, 5.52], [-0.09, 0.42, 5.5], [-1.44, 2.75, 5.51], [-2.78, 5.1, 5.5], [-4.12, 7.46, 5.49], [2.62, 0.42, 5.49], [1.26, 2.76, 5.51], [-0.08, 5.1, 5.52], [-1.42, 7.45, 5.51], [5.28, 0.45, 5.45], [3.97, 2.78, 5.5], [2.62, 5.12, 5.5], [1.27, 7.45, 5.51], [3.95, 8.99, 7.65], [8.02, 1.94, 7.67], [6.71, 4.3, 7.65], [5.41, 6.64, 7.6], [-4.12, 9.0, 7.6], [-0.09, 1.96, 7.62], [-1.43, 4.32, 7.64], [-2.75, 6.64, 7.61], [-1.43, 9.0, 7.61], [2.63, 1.99, 7.6], [1.29, 4.33, 7.62], [-0.02, 6.66, 7.65], [1.23, 9.03, 7.55], [5.33, 2.01, 7.65], [3.99, 4.36, 7.61], [2.62, 6.72, 7.68], [7.6, -0.84, 9.68], [6.61, 2.74, 9.83], [5.44, 5.11, 9.7], [4.25, 7.31, 9.7], [-0.04, 0.34, 9.67], [-1.45, 2.67, 9.7], [-2.71, 5.05, 9.77], [-3.94, 7.44, 9.68], [2.66, 0.48, 9.65], [1.22, 2.76, 9.66], [-0.12, 5.03, 9.71], [-1.27, 7.47, 9.69], [5.3, 0.5, 9.7], [3.89, 2.91, 9.68], [2.55, 5.2, 9.72]]}, "run_times": ["search for forms and paths on the learned potential PET-MAD, 3 runs (97 to 188 atoms): 35 to 9,956 s each on 16 vCPUs (AMD EPYC).", "r²SCAN relaxations of forms, paths and saddles in the DFT code, 35 runs (186 to 188 atoms): 35 to 4,512 s each on 16 vCPUs (AMD EPYC, AMD EPYC 9755, Intel Xeon, Intel Xeon 6975P-C).", "search for forms and paths on the learned potential PET-MAD, 33 runs (95 to 188 atoms): 2 to 3,775 s each on 8 vCPUs (AMD EPYC, Intel Xeon).", "r²SCAN single point, with a search for lower electronic states, in the DFT code, 24 runs (186 to 188 atoms): 47 to 66 s each on one H100.", "PBEsol stresses of the perfect crystal, for its lattice, in the DFT code (2 atoms): 13 s on 16 vCPUs (AMD EPYC).", "PBEsol single point, with a search for lower electronic states, in the DFT code, 5 runs (186 to 188 atoms): 29 to 34 s each on one H100.", "RPBE stresses of the perfect crystal, for its lattice, in the DFT code (2 atoms): 13 s on 16 vCPUs (AMD EPYC).", "RPBE single point, with a search for lower electronic states, in the DFT code, 5 runs (186 to 188 atoms): 30 to 40 s each on one H100.", "r²SCAN single point, with a search for lower electronic states, in the DFT code (187 atoms): 47 s on one H200.", "PBEsol single point, with a search for lower electronic states, in the DFT code (187 atoms): 29 s on one H200.", "RPBE single point, with a search for lower electronic states, in the DFT code (187 atoms): 29 s on one H200.", "r²SCAN relaxations of forms, paths and saddles in the DFT code, 23 runs (95 to 97 atoms): 201 to 7,028 s each on 8 vCPUs (AMD EPYC, AMD EPYC 9755, Intel Xeon).", "r²SCAN single point, with a search for lower electronic states, in the DFT code, 6 runs (95 to 97 atoms): 584 to 908 s each on 8 vCPUs (AMD EPYC, Intel Xeon).", "PBEsol single point, with a search for lower electronic states, in the DFT code, 4 runs (95 to 97 atoms): 355 to 744 s each on 8 vCPUs (AMD EPYC, Intel Xeon).", "RPBE single point, with a search for lower electronic states, in the DFT code, 4 runs (95 to 97 atoms): 338 to 763 s each on 8 vCPUs (AMD EPYC, Intel Xeon)."]}